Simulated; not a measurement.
{"what": "The least recoil energy that knocks Si off a surface, as in sputtering and in the ion step of plasma atomic layer etching", "surface": "a rearranged form of amorphous SiO₂ with OH, then modified (added HCl: 6 in the cell, or 4.1 per nm²)", "kick": "It's given to the Si atom, and not to the ligands that hang on it, along the outward normal.", "series": "Other records change the material, its ending, the modifier, its coverage, the kicked atoms or the angle.", "method": "Born–Oppenheimer molecular dynamics in plane-wave PAW DFT, with r²SCAN in VASP, a cutoff of 400 eV and no dipole correction. It has Γ alone, Gaussian smearing of 0.08 eV, whose free energy it follows, and the PAW files Cl, H, O and Si.", "search": "The kicked atoms are given one common velocity, and the rest start still, at 0 K. Velocity Verlet moves them on VASP's forces, with no thermostat and a time step that keeps each move under about 0.1 Å. As bonds stretch, the electrons are solved again from spin-polarised starts, and a lower state is taken. A trial near the threshold then goes back to about where that state became the lower. The energy that it still gains is added to the outward motion of the kicked atoms and their ligands. A trial ends once the leading atom has turned back, or has come clear, with whatever it carries, by 2.5 Å more than the covalent radii's sum and at least 4 Å, or by 0.8 Å less once it's over the whole slab and pulled by under 0.2 eV/Å. One that does neither in 1.6 ps or 700 steps, or that nears the slab's next image, counts as not leaving. One that is clear counts as leaving if it has energy to spare. That is its kinetic energy along the normal, less the binding that remains and the numerical drift of the total energy, of which a hot molecule, or one with atoms that weren't kicked, is charged only its rise's share. The binding comes from the slab and the fragment calculated apart, each neutral and as it stands. Kicks are tried until one that takes it off and one that doesn't lie within 6%. That assumes that a stronger kick never does less, which can fail where the atom runs into others or can take them with it.", "limits": "This is one site and one direction, and counts only the first flight. What leaves is taken to be neutral, and the electrons stay in their lowest state that was found. Their total spin is free to change, which a real flight may be too quick for, and would then cost more. There are no vibrations, which would spread the threshold, and no spin–orbit coupling, which would lower it for a heavy open-shell atom. It isn't the ion energy at which sputtering begins, since an ion passes on only part of its energy, and that has to be turned outwards.", "check_against_measurements": "Three thresholds in r²SCAN were checked against electron-beam damage. A threshold's largest part is the energy to free an atom, which was checked by 24 elements' cohesive energies, without zero-point or spin–orbit terms. In r²SCAN those are a mean of 0.36 eV (6%) off, and the differences between elements 0.51 eV (25%), of which 94% have the right sign. The three thresholds meet the marks that were set beforehand, and those differences miss theirs, of 20%. Neither check has a surface of this sort, so it's unchecked.", "slab": "Cl₆H₁₈O₆₀Si₂₉, over 145 Å². The slab was cut from a glass that the learned potential PET-MAD-S 1.6 quenched from the melt, and that r²SCAN+rVV10 relaxed to zero stress. Its lower part is held, and the cut bonds there are capped with H or OH. That potential chose which silanols to condense, and annealed the top, and r²SCAN+rVV10 then chose among several forms. This is one patch of 1.5 nm² of one glass, whose sites differ from each other and from other patches'. It has strained small rings, and hollows about 5 Å deep. All that, and any count in its name, describes the surface as it was first made. A further search with nothing added, on learned potentials and then in DFT, found a rearranged form, which is the start here. Its energy against the first, in eV a cell, is -1.62 in r²SCAN+rVV10, -2.00 in RPBE and -1.62 in rev-vdW-DF2. Back bonds broken: 3 Si–O. New ones: 2 Si–O. A real surface needn't have this form. The modified layer is the lowest, in r²SCAN+rVV10 in our DFT code, of those that learned potentials proposed after 9,464 trial structures. A plasma leaves a layer that is less ordered, and often thicker. Its lattice is r²SCAN+rVV10's, from our DFT code. Its free atoms were relaxed in r²SCAN in VASP, to a largest force of 0.03 eV/Å.", "threshold_in_r²SCAN": {"no_threshold": "The search was stopped unfinished, for want of computing time. A kick of 21.2 eV took the Si off, as SiCl. One of 16.85 eV didn't."}, "the_kicked_atoms": {"about": "In r²SCAN, before the kick. Bonds are judged by distance, up to 1.25 times the covalent radii's sum, but none is counted between a compound's cations, and only one for an H on a non-metal. Bader's charges scatter by about 0.1 e between like atoms.", "kicked_mass_Da": 28.1, "depth_of_the_Si_under_the_highest_atom_Å": 2.29, "bonds_to_the_rest_Å": {"Si–O": [1.61, 1.62], "Si–Cl": [2.02, 2.02]}, "in_the_way": "Going straight, a kicked Si would pass 1.50 Å from Cl 98. They're 2.02 Å apart at rest, and their covalent radii sum to 2.13. So it probably has to squeeze past, and the threshold may not be a measure of its bonds alone.", "Bader_charges_e": {"the_kicked_Si": 3.09, "mean_of_the_atoms_that_hold_it": {"Cl": -0.74, "O": -1.62}}, "the_slab's_gap_on_these_k_points_eV": 6.06}, "frozen_removal_energy": {"about": "The energy to take the kicked atoms far away with every atom frozen, theirs and the slab's, as single points on the r²SCAN structure. The slab and the free atoms are each neutral, and each the lowest that a few starting spins led to. The other methods start from r²SCAN's electronic states, and only rVV10 has long-range dispersion. Nothing relaxes, so it's more than a desorption energy.", "eV": {"r²SCAN": 18.55, "r²SCAN+rVV10": 18.67, "PBEsol": 18.67, "RPBE": 17.12, "HSE06": 18.65}, "the_methods": "agree that it costs energy", "spread_eV": 1.55, "spread_%_of_r²SCAN's": 8.3, "moments_in_r²SCAN_μB": {"free Si": 2, "the slab that is left": 4.0}}, "trials_in_r²SCAN": [{"kick_eV": 16.85, "outcome": "the Si turned back", "after_fs": 213, "steps_calculated": 146, "highest_rise_of_its_centre_with_any_ligands_still_near_it_Å": 1.44, "gained_by_changes_of_spin_state_eV": 0.05, "drift_of_the_total_energy_%_of_the_kick": 0.8}, {"kick_eV": 21.2, "outcome": "SiCl leaves", "after_fs": 135, "steps_calculated": 99, "highest_rise_of_its_centre_with_any_ligands_still_near_it_Å": 3.74, "kinetic_energy_along_the_normal_eV": 1.83, "binding_that_remains_eV": 0.31, "spare_eV": 1.48, "gained_by_changes_of_spin_state_eV": 0.01, "drift_of_the_total_energy_%_of_the_kick": 0.5}, {"kick_eV": 23.6, "outcome": "SiCl leaves", "after_fs": 106, "steps_calculated": 83, "highest_rise_of_its_centre_with_any_ligands_still_near_it_Å": 3.59, "kinetic_energy_along_the_normal_eV": 3.07, "binding_that_remains_eV": 0.94, "spare_eV": 2.08, "gained_by_changes_of_spin_state_eV": 0.02, "drift_of_the_total_energy_%_of_the_kick": 0.4}, {"kick_eV": 24.9, "outcome": "SiCl leaves", "after_fs": 107, "steps_calculated": 86, "highest_rise_of_its_centre_with_any_ligands_still_near_it_Å": 3.89, "kinetic_energy_along_the_normal_eV": 3.61, "binding_that_remains_eV": 0.08, "spare_eV": 3.45, "gained_by_changes_of_spin_state_eV": 0.02, "drift_of_the_total_energy_%_of_the_kick": 0.6}, {"kick_eV": 26.27, "outcome": "Si leaves", "after_fs": 102, "steps_calculated": 85, "highest_rise_of_its_centre_with_any_ligands_still_near_it_Å": 6.74, "kinetic_energy_along_the_normal_eV": 2.94, "binding_that_remains_eV": 0.7, "spare_eV": 2.16, "drift_of_the_total_energy_%_of_the_kick": 0.3}], "the_slowest_flight_that_left": {"about": "In r²SCAN, after the kick of 21.2 eV. The rise, the kinetic energy and the pull are along the normal, for the centre of mass of the kicked atoms with any ligands that hung on them, less any that have broken away. Their moment is that within the PAW spheres, which hold only part of it.", "columns": ["fs", "rise_Å", "kinetic_energy_eV", "the_cell's_potential_energy_eV", "pull_back_eV_per_Å", "moment_μB"], "rows": [[17.04, 0.51, 3.48, 9.36, 2.23, 0.52], [37.4, 1.01, 2.99, 14.72, 0.37, 0.17], [58.4, 1.86, 2.19, 16.41, 0.29, 0.17], [64.4, 2.02, 2.15, 16.5, 0.22, 0.19], [83.9, 2.51, 2.06, 14.32, 0.2, 0.17], [104.9, 3.03, 1.91, 14.41, 0.26, 0.11], [125.9, 3.53, 1.85, 16.67, 0.07, 0.21]], "hardest_pull_eV_per_Å": 6.93, "at_a_rise_of_Å": 0.21, "as_SiCl_comes_clear": {"angle_from_the_normal_deg": 21, "kinetic_energy_of_its_sideways_motion_eV": 0.27, "kinetic_energy_of_its_rotation_and_vibration_eV": 0.29, "kinetic_energy_of_the_slab_eV": 2.18, "largest_move_of_an_atom_of_the_slab_Å": 3.32}}, "tests_of_the_method": {"The frozen removal energy in r²SCAN on a shifted 2×2 mesh": {"eV": 18.55, "difference_eV": 0.0, "difference_%": 0.0}}, "structure": {"about": "In Å, with atoms counted from 0.", "cell": [[12.048, 0.0, 0.0], [-0.184, 12.041, 0.0], [0.0, 0.0, 26.7]], "symbols": ["O", "Si", "Si", "Si", "O", "Si", "O", "O", "O", "O", "O", "O", "O", "O", "O", "O", "Si", "Si", "Si", "Si", "Si", "O", "O", "O", "O", "O", "H", "H", "O", "O", "H", "H", "H", "H", "Si", "Si", "O", "O", "O", "O", "O", "Si", "O", "O", "O", "O", "Si", "Si", "O", "Si", "Si", "O", "O", "O", "Si", "O", "O", "Si", "O", "O", "Si", "O", "Si", "Si", "Si", "O", "Si", "O", "O", "O", "O", "O", "O", "O", "O", "O", "O", "Si", "O", "O", "Si", "Si", "O", "O", "Si", "O", "Si", "Si", "O", "O", "O", "O", "O", "O", "H", "H", "H", "H", "Cl", "H", "Cl", "H", "H", "H", "Cl", "H", "H", "H", "O", "Cl", "Cl", "H", "Cl"], "positions": [[8.161, 3.645, 3.092], [6.606, 3.958, 3.436], [6.571, 8.685, 3.449], [0.771, 0.764, 3.654], [7.192, 10.182, 3.744], [9.444, 3.98, 4.027], [5.076, 8.57, 4.086], [7.549, 7.546, 4.092], [5.941, 2.668, 4.148], [2.237, 0.405, 4.21], [6.488, 5.182, 4.481], [9.145, 0.083, 4.704], [11.695, 0.874, 4.784], [9.067, 5.368, 4.81], [3.884, 10.753, 4.875], [9.703, 2.679, 4.951], [7.654, 6.183, 4.968], [7.948, 10.878, 5.0], [10.2, 1.178, 5.301], [4.285, 9.267, 5.312], [3.326, 0.06, 5.346], [8.806, 9.659, 5.647], [2.968, 8.441, 5.835], [6.863, 11.426, 6.101], [5.329, 9.28, 6.562], [2.308, 11.819, 6.685], [5.891, 4.253, 2.189], [6.495, 8.504, 2.0], [0.771, 2.226, 2.933], [0.269, 11.59, 2.618], [10.634, 4.226, 3.212], [2.94, 4.14, 3.884], [1.397, 2.37, 2.221], [11.44, 11.547, 2.236], [2.845, 4.263, 5.329], [5.275, 2.547, 5.618], [4.437, 1.177, 5.638], [2.691, 5.843, 5.581], [4.244, 3.741, 5.966], [1.618, 3.462, 6.047], [7.476, 6.425, 6.551], [3.0, 7.017, 6.618], [6.468, 2.615, 6.687], [10.23, 1.097, 6.915], [4.505, 6.895, 7.232], [11.483, 3.325, 7.565], [1.052, 3.242, 7.559], [6.969, 11.537, 7.722], [8.847, 3.184, 7.808], [10.242, 2.364, 7.942], [7.388, 2.504, 7.995], [1.954, 6.939, 7.84], [7.687, 0.93, 8.239], [8.074, 10.422, 8.116], [2.055, 0.274, 8.148], [1.508, 1.792, 8.105], [0.732, 11.32, 8.684], [11.476, 10.432, 8.955], [5.543, 11.362, 8.463], [3.139, 12.25, 9.131], [1.831, 5.897, 9.086], [12.59, 6.415, 9.901], [4.6, 11.887, 9.685], [10.406, 0.66, 10.586], [1.66, 8.663, 12.432], [5.395, 1.134, 10.412], [11.751, 7.672, 10.45], [3.143, 5.904, 10.033], [2.62, 8.823, 11.134], [11.88, 8.983, 9.524], [1.621, 4.392, 8.53], [8.948, 0.572, 11.319], [4.485, 10.691, 10.772], [7.633, 8.747, 11.74], [10.564, 11.22, 10.053], [7.184, 2.565, 11.721], [10.415, 1.761, 9.425], [9.188, 9.602, 7.247], [10.645, 10.212, 7.577], [9.156, 8.063, 7.724], [5.191, 8.242, 7.839], [7.909, 7.062, 7.961], [6.619, 7.896, 8.491], [4.217, 8.807, 9.007], [4.105, 9.131, 10.586], [10.218, 7.2, 10.554], [9.178, 5.964, 10.475], [5.951, 2.633, 10.638], [8.233, 6.323, 11.764], [5.198, 8.309, 11.478], [8.344, 6.002, 9.088], [6.621, 3.144, 9.253], [9.848, 4.497, 10.541], [0.251, 8.061, 11.932], [4.951, 4.304, 11.758], [10.417, 4.243, 11.274], [6.978, 2.614, 12.679], [7.983, 7.777, 11.861], [2.486, 7.41, 13.776], [3.617, 5.072, 10.207], [11.784, 1.261, 11.953], [8.365, 1.37, 11.442], [7.915, 9.387, 12.449], [8.775, -0.321, 12.543], [1.371, 10.467, 13.288], [7.411, 5.865, 12.079], [6.603, 8.67, 11.656], [5.038, 7.428, 11.893], [4.75, 3.621, 11.068], [8.622, -1.12, 13.637], [6.424, 3.004, 14.72], [6.058, 4.16, 14.175], [5.608, 5.73, 13.011]], "held_atoms": [0, 1, 2, 3, 4, 5, 6, 7, 8, 9, 10, 11, 12, 13, 14, 15, 16, 17, 18, 19, 20, 21, 22, 23, 24, 25, 26, 27, 28, 29, 30, 31, 32, 33], "kicked_atoms": [64], "direction_of_the_kick": [0, 0, 1], "moves_of_over_0.2_Å_by_the_end_of_the_trial_at_21.2_eV": {"O 61": [0.32, 0.13, 0.4], "Si 64": [-2.27, 1.95, 5.45], "Si 66": [0.16, 0.1, 0.31], "O 67": [0.26, -0.07, -0.27], "O 68": [-0.04, -0.2, -0.23], "O 69": [0.14, 0.16, 0.37], "O 70": [-0.11, 0.02, 0.18], "O 88": [0.2, -0.02, 0.14], "O 92": [0.16, 0.1, 0.11], "O 93": [-0.2, -0.13, 0.48], "H 95": [0.43, 0.28, -0.15], "H 97": [0.05, 0.16, 0.14], "Cl 98": [1.51, -1.97, 2.22], "Cl 104": [-0.32, -0.08, 2.38], "H 105": [0.27, -0.15, 0.0], "H 111": [-0.07, -0.07, 0.21], "Cl 112": [-0.21, -0.03, 0.29]}}, "run_times": ["r²SCAN relaxation in VASP (113 atoms): 622 s on 32 vCPUs (AMD EPYC).", "single point in VASP (r²SCAN), 8 runs (111 to 113 atoms): 131 to 3,163 s each on 32 vCPUs (AMD EPYC, Intel Xeon).", "single points of a free atom or molecule in VASP, in several spin states (r²SCAN), 4 runs (1 to 2 atoms): 33 to 45 s each on 16 vCPUs (AMD EPYC, Intel Xeon).", "a leg of a r²SCAN trajectory in VASP, 28 runs (113 atoms): 1,201 to 7,400 s each on 32 vCPUs (AMD EPYC, Intel Xeon).", "single points in VASP (r²SCAN, r²SCAN+rVV10, PBEsol, RPBE), 2 runs (112 to 113 atoms): 194 to 1,377 s each on 32 vCPUs (AMD EPYC).", "single points of a free atom or molecule in VASP, in several spin states (r²SCAN, r²SCAN+rVV10, PBEsol, RPBE) (1 atoms): 51 s on 16 vCPUs (AMD EPYC).", "r²SCAN single point in VASP, with Bader's charges by critic2 (113 atoms): 111 s on 32 vCPUs (Intel Xeon).", "single points in VASP (r²SCAN, HSE06), 2 runs (112 to 113 atoms): 444 to 3,423 s each on 32 vCPUs (AMD EPYC, Intel Xeon).", "single points of a free atom or molecule in VASP, in several spin states (r²SCAN, HSE06) (1 atoms): 46 s on 16 vCPUs (AMD EPYC)."]}